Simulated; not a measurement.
{"formula": "Li3AgNp2S6", "space_group": "C2/m", "property": "magnetic ordering temperature, exchange couplings and magnons", "method": {"name": "r²SCAN linear response, with a classical Monte Carlo", "program": "The DFT code and UppASD 6.0.2", "known_error": "Our tests had too few crystals with such spins to give its error."}, "notes": ["These values belong to the calculated collinear order, which may well not be the real one, and another order would have others.", "The spins are turned slightly, with all the electrons free to relax, and the energy is mapped on E = −Σ J e·e over pairs of unit vectors, so a positive J favours parallel spins.", "The response is on a k-mesh of 70 points, with 252 empty bands and a smearing of 0.05 eV.", "The Curie–Weiss temperature is much rougher than an ordering temperature, and can have the wrong sign where couplings compete.", "With the same couplings, quantum spins S would have mean-field and Curie–Weiss temperatures (S + 1)/S times as large as these classical ones.", "The remaining notes are on the crystal's structure and ground state.", "A partly filled 5f shell has several states in r²SCAN, and a calculation can end in one that is up to 0.1 eV per atom above the lowest, with another gap and another ranking of the magnetic orders.", "The ground state's moments on neptunium are the spins alone, without the orbital moments that spin–orbit coupling brings. The real moments on neptunium, and their order, may be quite different, or they may vanish.", "r²SCAN puts the filled 5f levels of neptunium too high and the empty ones too low, so the real gap may be much wider than r²SCAN's.", "r²SCAN can choose the wrong magnetic order, or give one to a crystal that really has none."], "caution": "Some of these results are doubtful; see the notes after them.", "structure": {"cell": {"a": 16.467, "b": 3.951, "c": 7.65, "beta": 104.39}, "sites": [["Li", "2a", 0, 0, 0], ["Li", "4i", 0.3395, 0, 0.6713], ["Ag", "2c", 0, 0, 0.5], ["Np", "4i", 0.3437, 0, 0.1901], ["S", "4i", 0.1693, 0, 0.0697], ["S", "4i", 0.1723, 0, 0.5817], ["S", "4i", 0.4969, 0, 0.7571]], "relaxed_in": "r²SCAN", "starting_structure": "a calculated one from the Alexandria database"}, "values": {"neel_temperature_K": null}, "ground_state": {"method": "r²SCAN", "program": "dft", "energy_above_hull_meV_per_atom": 26, "magnetic_order": "antiferromagnetic"}, "notes_on_the_results": {"notes": ["Because of the f moments of Np, none of the figures below is given as a value.", "In this calculation it is an insulator, with a gap of 0.46 eV. That is judged on a k-mesh, between whose points so narrow a gap may close. Its spins are Np 2.98 μB, with what they induce around them. Spin–orbit coupling is left out, and the functional describes the f moments of Np badly, so what follows may be far from the truth.", "The chief couplings in meV, each with the first atom's number of such neighbours and how their spins lie: Np–Np +3.48 (2 at 3.95 Å, parallel), +5.97 (2 at 4.17 Å, opposed), +0.44 (1 at 6.07 Å, parallel), +0.22 (2 at 6.57 Å, opposed), +0.41 (2 at 6.97 Å, opposed).", "All of one atom's couplings add up to: Np −5.45 meV. In such a sum each counts as positive where it favours this order. The model fades them out between 7 and 14 Å, and each sum is of the faded ones, though the chief couplings are given whole. In the model, parallel spins lie 13 meV per spin below this order, with the structure held.", "Cooled in UppASD, the model ends in another collinear order, 13 meV per spin below this order. In that state the Np–Np pairs at 4.17 Å that are opposed in this order have a mean cosine of +1.00, and the Np–Np pairs at 6.97 Å that are opposed in this order have a mean cosine of +1.00.", "In a classical Monte Carlo (UppASD) the cooled state orders at 39 K, against 83 K in mean field. That state isn't the collinear order that was calculated. Couplings from small turns may not hold so far from the calculated order, so they suggest only that turning some spins would lower it. The Curie–Weiss temperature is +83 K for these classical spins.", "In our tests this response put near neighbours' couplings up to about 4 meV too far in favour of the order that it started from. With couplings as weak as these, that can decide whether the order is stable, and raise its temperature and its magnons' energies and speeds."]}, "run_times": {"this_property": ["r²SCAN single point (24 atoms, 40 k-points, spin-polarised, light settings): 2.1 min on 16 vCPUs (Intel Xeon).", "r²SCAN single point with exchange couplings (24 atoms, 70 k-points, spin-polarised): 11 min on 32 vCPUs (Intel Xeon).", "UppASD, classical Heisenberg Monte Carlo temperature scan with the model's ground state (4 spins and 198 couplings per cell, supercells of some thousands of spins): 30 s on 16 vCPUs (AMD EPYC).", "Together these used 6.7 vCPU-hours."]}}